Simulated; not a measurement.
{"formula": "NbPt3", "space_group": "P2_1/m", "property": "relaxed structure and ground state", "method": {"name": "RPBE", "program": "dft", "in_general": "The crystal is relaxed with density functional theory in a plane-wave PAW code, using RPBE, a GGA functional, with spin. DFT starts from a learned potential's guess (PET-MAD or PET-OMat) where that lies near the starting structure, and from the starting structure too where the guess goes far. A few collinear magnetic orders are tried wherever a moment survives, and the relaxation keeps the starting symmetry unless such an order lowers it. All this is at 0 K, for perfectly ordered crystals, without zero-point energy, spin–orbit coupling, a Hubbard U or long-range dispersion forces."}, "structure": {"cell": {"a": 4.954, "b": 5.633, "c": 9.444, "beta": 100.67}, "sites": [["Nb", "2e", 0.12, 0.25, 0.378], ["Nb", "2e", 0.2869, 0.25, 0.8725], ["Pt", "2e", 0.7078, 0.25, 0.1283], ["Pt", "2e", 0.8923, 0.25, 0.6246], ["Pt", "4f", 0.2085, 0.0015, 0.1226], ["Pt", "4f", 0.3806, 0.501, 0.6259]], "relaxed_in": "RPBE", "starting_structure": "a calculated one from the Materials Project", "before_relaxation": {"space_group": "P2_1/m", "cell": {"a": 4.908, "b": 5.582, "c": 9.37, "beta": 100.65}, "sites": [["Nb", "2e", 0.1201, 0.25, 0.3779], ["Nb", "2e", 0.2867, 0.25, 0.8724], ["Pt", "2e", 0.7069, 0.25, 0.1278], ["Pt", "2e", 0.8907, 0.25, 0.6246], ["Pt", "4f", 0.2083, 0.0016, 0.1228], ["Pt", "4f", 0.3809, 0.5009, 0.6259]]}}, "values": {"volume_Å3_per_atom": 16.19, "density_g_per_cm3": 17.39, "formation_energy_eV_per_atom": -0.664, "band_gap_eV": 0.0, "magnetic_order": "none"}, "notes_on_the_results": {"notes": ["Relaxed NbPt₃: space group P2_1/m, 16 atoms in the primitive cell, 16.19 Å³ per atom, 17.39 g/cm³", "Neighbours: Nb1 has 12 Pt at 2.77 to 2.89 Å [anticuboctahedron]. Nb2 has 12 Pt at 2.76 to 2.88 Å [cuboctahedron]. Pt1 has 8 Pt (2 at 2.82, 2 at 2.83 and 4 at 2.86 Å) and 4 Nb (3 at 2.82 and 1 at 2.88 Å) [cuboctahedron]. Pt2 has 4 Nb (1 at 2.76, 1 at 2.77 and 2 at 2.82 Å) and 8 Pt (2 at 2.80, 2 at 2.86 and 4 at 2.90 Å) [anticuboctahedron]. Pt3 has 8 Pt at 2.80 to 2.90 Å and 4 Nb at 2.83 to 2.89 Å [cuboctahedron]. Pt4 has 8 Pt at 2.80 to 2.90 Å and 4 Nb (1 at 2.83, 2 at 2.84 and 1 at 2.85 Å) [anticuboctahedron]. The shortest Nb–Nb distance is 3.96 Å.", "Formation energy: −0.664 eV per atom, from bcc Nb (space group Im-3m) and fcc Pt (space group Fm-3m).", "Magnetism: no moments. No lower state came from starting with parallel or opposed spins.", "Band gap (RPBE): none, so it is a metal. The density of states at the Fermi level, averaged over about 0.1 eV, is 0.46 per eV per atom."]}, "run_times": {"this_calculation": ["RPBE single point, 3 runs (16 atoms): from 11 s (120 k-points, light settings) to 12 s (36 k-points, spin-polarised) on 4 vCPUs (AMD EPYC), summing to 34 s.", "RPBE single point, 9 runs: from 8 s to 39 s (both of those: 16 atoms, 120 k-points, spin-polarised, light settings) on 16 vCPUs, summing to 2.4 min.", "RPBE relaxation (16 atoms, 168 k-points, 6 steps): 16 s on 16 vCPUs (AMD EPYC).", "RPBE single point with band energies (16 atoms, 192 k-points, bands at 267 k-points): 18 s on 16 vCPUs (AMD EPYC).", "Together these used 50 vCPU-minutes."]}}